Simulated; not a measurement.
{"formula": "LaCo3Cu2", "space_group": "P6/mmm", "property": "Bader charges", "method": {"name": "r²SCAN, with Bader's analysis of the density", "program": "our DFT code", "known_error": "In our tests on over 100 crystals, our DFT code's and VASP's mean charges of an element differed by 0.01 e in the median, and by about 0.3 e at most, in perchlorates, where our DFT code's match a calculation with all the electrons."}, "notes": ["A Bader charge is not an oxidation state: in a salt it's usually smaller, and in an alloy it also counts how the atoms share the space.", "Our own script averages the atoms' charges, and gives any maximum of the density on a bond between two like atoms of a non-metal or metalloid to those atoms.", "Electrons between the atoms, as in an electride, count as an atom's unless the density has a maximum there.", "The remaining notes are on the crystal's structure and ground state.", "r²SCAN puts the magnetic metals Cr, Fe and Co too low in energy beside many of their compounds, so one that has been made can seem unstable, most of all where that element is among its competing phases.", "r²SCAN can give a metal moments that are too large, or that the real one lacks, and can choose the wrong order."], "structure": {"cell": {"a": 5.004, "c": 4.129}, "sites": [["La", "1a", 0, 0, 0], ["Co", "3g", 0.5, 0, 0.5], ["Cu", "2c", "1/3", "2/3", 0]], "relaxed_in": "r²SCAN", "starting_structure": "a calculated one from the Alexandria database"}, "values": {"mean_charges_e": {"La": 1.41, "Co": -0.23, "Cu": -0.37}, "mean_basin_volumes_Å3": {"La": 19.8, "Co": 14.3, "Cu": 13.3}}, "ground_state": {"method": "r²SCAN", "program": "our DFT code", "energy_above_hull_meV_per_atom": 58, "magnetic_order": "antiferromagnetic"}, "run_times": {"this_property": ["Our DFT code, r²SCAN single point with Bader charges (12 atoms, 600 k-points, spin-polarised): 22 s on 16 vCPUs (AMD EPYC)."]}}